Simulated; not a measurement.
{"formula": "MnFe4Si3", "space_group": "Amm2", "property": "surface energy and work function", "of": {"face": "(0 1 1)", "terminations": ["2 Si, with 2 Fe at 0.44 Å and Fe at 0.88 Å beneath it as cut", "2 Si, with 2 Fe at 0.41 Å and 2 Fe at 0.94 Å beneath it as cut"]}, "method": {"name": "r²SCAN on a slab", "program": "dft", "known_error": "In our r²SCAN tests on four faces of Fe and Ni, work functions were 0.25 to 1.0 eV too low, and Fe's mean surface energy matched measurement; other magnets' are untested."}, "notes": ["The slab was started in the crystal's magnetic order, and no other was tried at the face.", "The surface stress is rough: in our test on one face of a metal, it went from 0.8 to 1.9 N/m with the mesh and the thickness.", "The moments are sizes, for each element's outermost atoms, however deep those lie. Each is within a sphere whose radius is about 0.4 of its atom's shortest bond, so a change in that bond at the face changes the value by that alone.", "The cut breaks 35.0 Fe–Si (2.36 to 2.50 Å), 19.1 Fe–Fe (2.85 to 2.94 Å), 6.4 Mn–Fe (2.95 Å) and 3.2 Mn–Si (2.49 Å) bonds per nm², for the two new faces together.", "The slab's two sides differ, so its energy and stress are their means, and any pair of numbers is in the order of the terminations.", "The slab is bare and stoichiometric. A learned potential (PET-OMat) chose its cut and starting positions, from which r²SCAN relaxed it, with its middle held. A reconstruction may have been missed, and no other thickness was tried.", "The remaining notes are on the crystal's structure and ground state.", "r²SCAN puts the magnetic metals Cr, Fe and Co too low in energy beside many of their compounds, so one that has been made can seem unstable, most of all where that element is among its competing phases.", "r²SCAN can give a metal moments that are too large, or that the real one lacks, and can choose the wrong order."], "caution": "The crystal's structure or ground state is in some doubt; see the notes after the results.", "structure": {"cell": {"a": 4.657, "b": 11.615, "c": 6.865}, "sites": [["Mn", "4d", 0, 0.1154, 0], ["Fe", "2a", 0, 0, 0.3624], ["Fe", "2b", 0.5, 0, 0.8618], ["Fe", "4e", 0.5, 0.1156, 0.2343], ["Fe", "8f", 0.2491, 0.17, 0.6163], ["Si", "2a", 0, 0, 0.7073], ["Si", "2b", 0.5, 0, 0.5133], ["Si", "4d", 0, 0.198, 0.3204], ["Si", "4e", 0.5, 0.1977, 0.9156]], "relaxed_in": "r²SCAN", "starting_structure": "a calculated one from the Materials Project", "slab": {"atoms": 32, "thickness_A": 11.8, "surface_cell": {"a": 4.66, "b": 6.75, "gamma": 90.0}}}, "values": {"mean_surface_energy_J_per_m2": 2.06, "work_function_eV": [4.91, 4.93], "mean_tensile_surface_stress_averaged_over_directions_N_per_m": 3.4, "outer_atoms_move_out_from_slab_middle_A": [{"Si": 0.15}, {"Si": 0.08}], "moment_within_spheres_of_topmost_atoms_μB": [{"Fe": 2.15, "Mn": 3.38}, {"Fe": 2.25, "Mn": 3.22}], "their_moment_within_spheres_in_the_crystal_μB": [{"Fe": 1.7, "Mn": 3.17}, {"Fe": 1.7, "Mn": 3.17}]}, "ground_state": {"method": "r²SCAN", "program": "dft", "energy_above_hull_meV_per_atom": 12, "magnetic_order": "ferromagnetic", "kind_of_order_is_decided_in_this_method": false}, "notes_on_the_results": {"notes": ["The remaining notes are on the crystal's structure and ground state.", "The magnetic order is undecided, since the lowest states are too close to rank with confidence."]}, "run_times": {"this_property": ["The learned potential PET-OMat, first guess at the structure, which DFT may not use (16 atoms): 11 s on 4 vCPUs (AMD EPYC).", "The learned potential PET-OMat, screening and relaxations of candidate slabs, 3 runs (at most 96 atoms): from 57 s (1 face) to 3.9 min (14 faces) on 16 vCPUs (AMD EPYC), summing to 6.2 min.", "r²SCAN relaxation in a fixed cell, 4 runs (spin-polarised, cell with vacuum): from 19 min (32 atoms, 48 k-points, 8 steps) to 85 min (48 atoms, 36 k-points, 10 steps) on 16 vCPUs (AMD EPYC), summing to 3.1 h.", "r²SCAN single point, 7 runs (spin-polarised): from 3.4 min (16 atoms, 1,134 k-points) to 18 min (48 atoms, 81 k-points, cell with vacuum) on 16 vCPUs, summing to 63 min.", "Together these used 69 vCPU-hours.", "These runs were for 4 cuts of its faces together."]}}